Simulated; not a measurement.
{"formula": "MoCrB3", "space_group": "Cmcm", "property": "plasma frequency and Fermi velocity", "method": {"name": "r²SCAN", "program": "The DFT code and BoltzTraP2 26.3.1", "known_error": "In our tests on 28 metals, its plasma frequencies missed the measured ones by 13% in the median and were mostly too high, most of all in the magnets Fe and FeSn, at 1.7 and 2.6 times the measured."}, "notes": ["BoltzTraP2 interpolated the bands from 6897 irreducible k-points. The sums over the Fermi surface are at 300 K, without spin–orbit coupling, averaged over magnetic domains. The plasma frequency is Drude's, unscreened. All electrons are taken to have one mean free path λ, which isn't calculated. Correlations that make electrons heavier are left out.", "These are the figures of the magnetic order that is given, and can change much with that order.", "The remaining notes are on the crystal's structure and ground state.", "r²SCAN puts the magnetic metals Cr, Fe and Co too low in energy beside many of their compounds, so one that has been made can seem unstable, most of all where that element is among its competing phases.", "A non-collinear magnetic order, of which none was calculated, may be lower.", "r²SCAN can give a metal moments that are too large, or that the real one lacks, and can choose the wrong order."], "values": {"plasma_frequency_eV": 2.72, "rms_fermi_velocity_1e5_m_per_s": 2.7, "resistivity_times_mean_free_path_1e-16_ohm_m2": 19.6, "lowest_plasma_frequency_eV": 1.98, "highest_plasma_frequency_eV": 3.07, "resistivity_times_mean_free_path_along_best_axis_1e-16_ohm_m2": 16.2, "resistivity_times_mean_free_path_along_worst_axis_1e-16_ohm_m2": 32.2}, "structure": {"cell": {"a": 3.159, "b": 18.318, "c": 3}, "sites": [["Mo", "4c", 0, 0.0742, 0.25], ["Cr", "4c", 0, 0.7971, 0.25], ["B", "4c", 0, 0.3759, 0.25], ["B", "4c", 0, 0.4756, 0.25], ["B", "4c", 0, 0.6773, 0.25]], "relaxed_in": "r²SCAN", "starting_structure": "a calculated one from the Alexandria database"}, "ground_state": {"method": "r²SCAN", "program": "dft", "energy_above_hull_meV_per_atom": 63, "magnetic_order": "antiferromagnetic"}, "notes_on_the_results": {"notes": ["The plasma frequency is 3.07 eV along c, 2.98 along a and 1.98 along b, with a root mean square of 2.72. On their own k-mesh, these sums have 0.34 states per eV and atom at the Fermi level.", "The resistivity times λ is 16.2 × 10⁻¹⁶ Ω m² along a, 16.6 along c and 32.2 along b, with a harmonic mean of 19.6."]}, "run_times": {"this_property": ["r²SCAN single point with band energies, 22 runs (20 atoms, 560 k-points, spin-polarised): from 32 s (bands at 128 k-points) to 56 s (bands at 627 k-points) on 16 vCPUs (AMD EPYC), summing to 17 min.", "BoltzTraP2, band interpolation and Boltzmann transport, 4 runs (20 atoms, 18 bands): from 5 s (128 irreducible k-points) to 31 s (2,507 irreducible k-points) on 4 vCPUs (AMD EPYC), summing to 49 s.", "BoltzTraP2, band interpolation and Boltzmann transport (20 atoms, 18 bands, 6,897 irreducible k-points): 1.8 min on 32 vCPUs (AMD EPYC).", "Together these used 5.4 vCPU-hours."]}}